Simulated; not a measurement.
{"material": "amorphous SiO₂/largely crystalline HfO₂ with an oxide layer of 50% Pr and 50% Ti, at 3.6×10¹⁴ cations/cm²", "family": "thinner and thicker dipole layers between amorphous silica and largely crystalline hafnia", "design": {"dopant": "Pr", "codopant": "Ti", "share": 50, "cations": 4}, "added_cations_1e14_per_cm2": {"Pr": 1.81, "Ti": 1.81}, "method": "Learned potentials made this structure. NEP89 quenched the two films, and PET-MAD relaxed them, and then, with every mass set to 25 u, melted the middle of the stack at 5000 K, held it at 3200 K for 4.5 ps, cooled it to 1400 K in 9 ps and then to 100 K, and relaxed it. r²SCAN in our DFT code at 500 eV (PAW, Γ point, dipole correction) then relaxed it for up to 12 steps, towards 0.12 eV/Å. Atoms tagged 0 stayed where the potentials put them, and those tagged 2 moved as one body. The undoped stacks' and crystalline oxides' values were calculated beforehand in our DFT code, with the same PAW files. A threshold shift is the vacuum step of a blank, which is the same stack with a layer of HfO₂, less this stack's. The learned potential is poor for open 4f shells, so it melted La in place of Pr, and only the DFT relaxation tells the two apart. There Pr is trivalent, with its 4f electrons held in the core, so their levels are left out of the gap. The blank's layer has as many cations as this one. What HSE06 adds to the blank is taken from a blank with eight. No cell was tested for whether bonds still join the silica to the hafnia.", "check_against_measurements": "At this dose the method failed its check. With La, Al and Y, mean shifts from the blank were 0.165 V off, where predicting no shift gives 0.166, though the three came out in the measured order. From the stack with no layer, which wasn't the check's zero, they were 0.05 V off. The measured values were interpolated or scaled from other doses, and the other elements and quantities are unchecked at this one. No measured shift was compared for Pr. Measured with Ti alone, in other stacks: about +0.25 V for 1 nm of its oxide (Maeng et al., Applied Physics Letters 96, 082905, 2010).", "limits": "There is no silicon channel, gate metal or fixed charge, and the layer was put at the interface by hand. The potentials have no explicit long-range electrostatics. PET-MAD's energies favour large dipoles more than r²SCAN's do, so it probably exaggerates differences between layers. The slab's free faces can set its gap. The melt's height is fixed by an assumed volume for each oxide, which the added thickness mostly repeats.", "note": "This is one small glass. Its step scatters from glass to glass by 0.6 to 1.2 V, depending on the layer, so only the mean of many is a prediction. A state's shares are as our DFT code divides it among the atoms, and another division would give other shares.", "caution": "Some of these results are doubtful; see the notes after them.", "zero_of_the_shifts": "The blank only adds HfO₂ to HfO₂, which should shift nothing, yet its vacuum step lies 0.21 ± 0.05 V from that of the stack with no layer, for an unknown cause. So the zero of these shifts is unsure by about that much, and those from the blank were mostly more negative than the measured ones.", "threshold_shift_of_all_cells_V": {"mean": -0.266, "standard_error": 0.067, "cells": 128, "mean_from_the_stack_with_no_layer": -0.053}, "r2SCAN": {"vacuum_step_hafnia_less_silica_eV": -0.75, "slab_gap_eV": 3.898, "highest_filled_state_shares": {"O": 0.93, "Si": 0.0, "Hf": 0.04, "Ti": 0.01, "Pr": 0.03}, "lowest_empty_state_shares": {"O": 0.19, "Si": 0.0, "Hf": 0.04, "Ti": 0.76, "Pr": 0.0}, "threshold_shift_V": -0.057, "largest_force_left_eV_per_angstrom": 0.054, "dopants": {"Pr": {"effective_coordination_number": 5.05, "oxygen_bond_angstrom": 2.392, "share_of_its_oxygens_on_Si": 0.09, "share_of_its_oxygens_on_Hf": 0.91}, "Ti": {"effective_coordination_number": 4.18, "oxygen_bond_angstrom": 1.863, "share_of_its_oxygens_on_Si": 0.12, "share_of_its_oxygens_on_Hf": 0.75}}, "Si_O_Si_bridges": 47, "oxygens_on_one_Si": 2, "O_O_bonds": 0}, "HSE06_on_that_structure": {"vacuum_step_hafnia_less_silica_eV": -0.825, "slab_gap_eV": 5.157}, "structure_from_the_learned_potentials": {"cell_angstrom": [10.5, 10.5, 28.0], "elements": "O Si Si O O Si Si O O Si O O Si O O O O O Si O O O O O O O O O Si O O Si O O O Si Si O O O Si O O O Si O O Si O O Si Si Si O Si O O O O Si O O Si Si Si O Si Si O O O O Hf Hf O Hf Hf O O O Hf Hf O O O O O O O O O O Hf O O O Hf Hf Hf O O O O O O Hf O Hf O O O O O O O O O Hf Hf Hf O O O Hf O O O Hf O O Hf Hf Hf O O Hf O O Hf O O Hf O Hf O O O Ti Pr O Ti O Pr O O", "tags": "10001011111010010011000010101010111011110000100001011100011010100010011012111211221212221212222112122111222112121122222121111112121121222211112211111111111", "positions_angstrom": [[9.986, 0.113, 10.05], [2.773, 7.508, 6.165], [5.548, 6.995, 6.969], [3.584, 1.217, 7.91], [3.306, 0.179, 12.522], [3.217, 6.475, 8.675], [10.434, 5.173, 10.684], [2.748, 2.888, 12.321], [4.366, 10.113, 10.157], [4.622, 9.941, 11.795], [8.314, 2.558, 9.173], [2.497, 7.604, 7.764], [2.312, 1.342, 11.951], [8.548, 8.969, 6.007], [0.393, 4.509, 6.743], [0.072, 8.817, 12.867], [6.854, 7.806, 7.481], [10.115, 5.268, 9.106], [3.86, 1.016, 9.496], [4.569, 8.285, 12.029], [9.142, 8.653, 8.577], [6.147, 5.694, 6.207], [2.276, 0.732, 5.777], [8.913, 0.657, 7.544], [2.461, 1.336, 10.311], [10.33, 0.14, 5.399], [0.841, 0.943, 12.576], [8.212, 4.478, 7.45], [10.265, 10.394, 13.255], [4.796, 1.503, 5.627], [9.248, 4.202, 11.208], [2.027, 4.667, 6.697], [3.134, 6.877, 10.202], [8.799, 10.338, 12.451], [5.086, 2.023, 9.854], [0.05, 9.358, 8.997], [5.335, 3.6, 9.64], [0.801, 9.647, 16.977], [5.9, 0.212, 12.376], [2.1, 7.65, 12.363], [6.69, 4.342, 6.908], [7.545, 0.778, 5.283], [4.416, 7.71, 6.012], [2.776, 3.269, 6.287], [8.641, 0.441, 10.962], [5.593, 3.934, 8.05], [2.401, 5.958, 5.729], [9.656, 5.201, 7.559], [9.346, 6.672, 6.948], [8.135, 1.923, 11.561], [8.824, 0.057, 6.012], [2.938, 4.3, 11.515], [0.685, 7.916, 11.664], [0.853, 8.526, 10.143], [1.202, 10.078, 6.105], [2.55, 5.073, 8.185], [4.798, 6.534, 8.329], [1.43, 4.627, 10.97], [3.98, 4.228, 10.253], [6.364, 1.635, 6.04], [6.644, 4.005, 10.542], [6.475, 1.238, 7.623], [8.082, 3.255, 10.636], [3.366, 1.736, 6.394], [7.773, 1.135, 8.606], [0.888, 9.844, 7.695], [3.477, 7.098, 11.766], [8.456, 7.984, 7.273], [6.737, 3.186, 5.795], [3.596, 5.563, 12.355], [7.48, 0.132, 9.846], [1.851, 8.677, 5.511], [4.542, 2.951, 18.674], [4.534, 2.132, 22.291], [4.732, 2.051, 16.606], [8.084, 3.164, 18.558], [0.872, 8.519, 18.568], [2.783, 0.984, 22.715], [2.825, 1.902, 18.608], [4.783, 9.814, 16.967], [2.781, 10.049, 21.188], [6.286, 10.048, 21.186], [4.62, 4.418, 17.353], [4.533, 3.385, 20.709], [3.125, 4.497, 15.382], [6.286, 8.675, 22.656], [9.784, 8.674, 22.667], [8.044, 8.637, 20.704], [0.86, 1.795, 16.871], [2.781, 6.236, 22.716], [6.341, 9.845, 18.994], [4.534, 0.66, 20.9], [9.781, 4.794, 21.192], [8.033, 5.913, 20.896], [6.284, 0.983, 22.714], [1.387, 6.892, 17.484], [7.936, 8.454, 18.525], [4.533, 7.382, 22.288], [2.784, 5.441, 17.172], [1.025, 8.636, 20.704], [8.036, 3.387, 20.707], [9.781, 1.948, 18.846], [4.268, 6.928, 17.428], [6.406, 4.536, 19.087], [1.032, 0.664, 20.899], [2.78, 4.796, 21.194], [4.532, 5.91, 20.901], [1.018, 3.015, 18.564], [6.278, 7.293, 18.981], [6.285, 3.424, 22.662], [7.713, 3.16, 13.929], [8.035, 0.663, 20.896], [8.071, 9.771, 16.949], [9.724, 9.819, 19.009], [1.032, 3.385, 20.712], [2.779, 8.676, 22.656], [6.283, 6.235, 22.714], [8.035, 2.13, 22.289], [6.283, 4.797, 21.191], [6.188, 5.852, 17.522], [4.534, 8.635, 20.704], [7.579, 6.541, 13.762], [9.631, 7.295, 18.578], [6.41, 0.645, 17.048], [5.088, 2.627, 13.961], [2.729, 4.516, 19.028], [9.788, 4.49, 19.048], [8.035, 7.382, 22.287], [6.017, 5.02, 15.476], [9.779, 3.422, 22.666], [7.913, 4.937, 14.79], [9.762, 0.599, 17.212], [1.03, 7.384, 22.288], [2.776, 9.394, 18.923], [9.78, 6.231, 22.716], [9.784, 10.044, 21.189], [9.783, 0.979, 22.717], [1.031, 5.911, 20.9], [4.668, 8.588, 18.552], [8.098, 4.648, 17.061], [8.132, 1.864, 16.952], [9.972, 5.734, 17.327], [2.783, 3.425, 22.667], [1.032, 2.13, 22.294], [6.671, 0.624, 15.012], [9.593, 6.071, 15.408], [9.956, 10.5, 14.806], [6.584, 1.66, 13.588], [8.437, 8.233, 14.82], [7.509, 7.257, 16.799], [4.698, 3.669, 15.436], [10.286, 6.584, 11.463], [2.733, 0.508, 16.646], [6.3, 1.977, 18.7], [0.972, 4.4, 17.081]]}, "structure_after_r2SCAN": {"cell_angstrom": [10.5, 10.5, 28.0], "elements": "O Si Si O O Si Si O O Si O O Si O O O O O Si O O O O O O O O O Si O O Si O O O Si Si O O O Si O O O Si O O Si O O Si Si Si O Si O O O O Si O O Si Si Si O Si Si O O O O Hf Hf O Hf Hf O O O Hf Hf O O O O O O O O O O Hf O O O Hf Hf Hf O O O O O O Hf O Hf O O O O O O O O O Hf Hf Hf O O O Hf O O O Hf O O Hf Hf Hf O O Hf O O Hf O O Hf O Hf O O O Ti Pr O Ti O Pr O O", "tags": "10001011111010010011000010101010111011110000100001011100011010100010011012111211221212221212222112122111222112121122222121111112121121222211112211111111111", "positions_angstrom": [[10.044, 0.093, 10.058], [2.773, 7.508, 6.165], [5.548, 6.995, 6.969], [3.584, 1.217, 7.91], [3.552, 0.065, 12.431], [3.217, 6.475, 8.675], [10.485, 5.043, 10.657], [2.852, 2.751, 12.321], [4.467, 10.006, 10.028], [4.792, 9.76, 11.649], [8.319, 2.56, 9.135], [2.497, 7.604, 7.764], [2.475, 1.191, 11.948], [8.548, 8.969, 6.007], [0.393, 4.509, 6.743], [-0.026, 8.661, 12.707], [6.854, 7.806, 7.481], [10.115, 5.268, 9.106], [3.929, 0.941, 9.466], [4.652, 8.115, 11.911], [9.142, 8.653, 8.577], [6.147, 5.694, 6.207], [2.276, 0.732, 5.777], [8.913, 0.657, 7.544], [2.542, 1.21, 10.307], [10.33, 0.14, 5.399], [1.033, 0.712, 12.585], [8.212, 4.478, 7.45], [10.376, 10.234, 13.22], [4.796, 1.503, 5.627], [9.276, 4.108, 11.185], [2.027, 4.667, 6.697], [3.056, 6.784, 10.208], [8.901, 10.433, 12.468], [5.14, 1.968, 9.844], [0.05, 9.358, 8.997], [5.346, 3.556, 9.632], [1.172, 8.841, 16.69], [6.179, -0.16, 12.152], [2.157, 7.69, 12.349], [6.69, 4.342, 6.908], [7.545, 0.778, 5.283], [4.416, 7.71, 6.012], [2.776, 3.269, 6.287], [8.68, 0.408, 10.929], [5.593, 3.934, 8.05], [2.401, 5.958, 5.729], [9.656, 5.201, 7.559], [9.346, 6.672, 6.948], [8.082, 1.866, 11.464], [8.824, 0.057, 6.012], [2.951, 4.17, 11.513], [0.756, 7.822, 11.569], [0.874, 8.464, 10.075], [1.202, 10.078, 6.105], [2.55, 5.073, 8.185], [4.798, 6.534, 8.329], [1.441, 4.404, 10.929], [3.992, 4.165, 10.251], [6.364, 1.635, 6.04], [6.652, 4.0, 10.515], [6.475, 1.238, 7.623], [8.069, 3.23, 10.602], [3.366, 1.736, 6.394], [7.773, 1.135, 8.606], [0.888, 9.844, 7.695], [3.484, 7.002, 11.752], [8.456, 7.984, 7.273], [6.737, 3.186, 5.795], [3.522, 5.474, 12.355], [7.548, 0.072, 9.797], [1.851, 8.677, 5.511], [4.966, 2.181, 18.458], [4.968, 1.329, 22.072], [5.101, 1.293, 16.387], [8.505, 2.393, 18.346], [1.279, 7.769, 18.339], [3.217, 0.181, 22.496], [3.256, 1.118, 18.468], [5.246, 9.014, 16.753], [3.215, 9.246, 20.968], [6.72, 9.245, 20.967], [5.037, 3.666, 17.156], [4.968, 2.582, 20.49], [3.568, 3.846, 15.157], [6.72, 7.872, 22.437], [10.218, 7.871, 22.448], [8.479, 7.834, 20.485], [1.32, 1.029, 16.695], [3.216, 5.433, 22.497], [6.782, 9.067, 18.785], [4.968, -0.143, 20.681], [10.215, 3.991, 20.973], [8.467, 5.11, 20.677], [6.719, 0.18, 22.495], [1.821, 6.134, 17.302], [8.373, 7.698, 18.312], [4.967, 6.58, 22.068], [3.211, 4.695, 16.974], [1.46, 7.834, 20.485], [8.47, 2.584, 20.488], [10.203, 1.199, 18.624], [4.699, 6.163, 17.24], [6.834, 3.75, 18.868], [1.467, -0.139, 20.679], [3.214, 3.993, 20.975], [4.966, 5.107, 20.682], [1.45, 2.246, 18.357], [6.721, 6.525, 18.779], [6.719, 2.622, 22.443], [8.235, 2.482, 13.94], [8.47, -0.14, 20.676], [8.483, 9.004, 16.709], [10.15, 9.053, 18.784], [1.466, 2.582, 20.492], [3.213, 7.873, 22.436], [6.718, 5.432, 22.495], [8.47, 1.327, 22.07], [6.718, 3.994, 20.972], [6.61, 5.093, 17.336], [4.969, 7.832, 20.485], [8.028, 5.893, 13.621], [10.071, 6.537, 18.387], [6.824, -0.108, 16.814], [5.542, 2.1, 13.71], [3.162, 3.734, 18.815], [10.23, 3.718, 18.843], [8.469, 6.58, 22.068], [6.437, 4.334, 15.307], [10.213, 2.62, 22.446], [8.356, 4.298, 14.677], [10.181, -0.119, 16.968], [1.464, 6.581, 22.069], [3.201, 8.64, 18.664], [10.214, 5.428, 22.497], [10.218, 9.242, 20.97], [10.217, 0.176, 22.498], [1.465, 5.108, 20.681], [5.117, 7.809, 18.345], [8.559, 3.9, 16.864], [8.531, 1.112, 16.756], [10.427, 4.971, 17.165], [3.217, 2.622, 22.448], [1.467, 1.327, 22.074], [7.012, -0.039, 14.796], [10.094, 5.392, 15.237], [10.19, 10.146, 14.776], [7.041, 1.1, 13.448], [9.037, 7.495, 14.725], [7.98, 6.468, 16.61], [5.114, 2.977, 15.249], [10.436, 6.445, 11.446], [3.184, -0.317, 16.607], [6.708, 1.199, 18.475], [1.416, 3.635, 16.868]]}, "notes_on_the_results": {"known_limit": "Where our DFT code holds a lanthanide's 4f shell in the core, it uses pslibrary's PAW files with an added f projector. That projector was set by agreement with VASP, so a repeat in VASP isn't wholly independent. "}, "run_times": ["melt and quench of 2 cells with the learned potential PET-MAD, 64 runs (155 atoms): 2,982 to 7,378 s each on 4 vCPUs (AMD EPYC, Intel Xeon).", "r²SCAN relaxation in our DFT code, 128 runs (155 atoms): 131 to 1,157 s each on 16 vCPUs (AMD EPYC, Intel Xeon).", "HSE06 single point in our DFT code, 4 runs (155 atoms): 582 to 663 s each on 16 vCPUs (AMD EPYC)."]}